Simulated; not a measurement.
{"formula": "K5TlF8", "space_group": "I-4", "property": "band gap", "method": {"name": "HSE06, without phonons or spin–orbit coupling, but for the values that name the coupling", "program": "dft"}, "notes": ["The change that spin–orbit coupling makes to the gap is from HSE06 made self-consistent with it."], "structure": {"cell": {"a": 7.588, "c": 7.658}, "sites": [["K", "2a", 0, 0, 0], ["K", "8g", 0.1163, 0.2515, 0.6395], ["Tl", "2c", 0, 0.5, 0.25], ["F", "8g", 0.0652, 0.3383, 0.9882], ["F", "8g", 0.072, 0.2169, 0.3089]], "relaxed_in": "r²SCAN", "starting_structure": "a calculated one from the Alexandria database"}, "values": {"band_gap_eV": 5.08, "gap_type": "direct", "valence_top_at": "Γ", "conduction_bottom_at": "Γ", "least_direct_gap_eV": 5.08, "band_gap_with_spin_orbit_eV": 5.08, "least_direct_gap_with_spin_orbit_eV": 5.08}, "ground_state": {"method": "r²SCAN", "program": "dft", "energy_above_hull_meV_per_atom": 30, "band_gap_eV": 3.68, "band_gap_with_spin_orbit_eV": 3.68, "magnetic_order": "none"}, "notes_on_the_results": {"on_the_method": {"known_error": "In our tests on ten ionic halides to which it gave 4 to 6 eV, HSE06 was 1.1 to 2.6 eV narrower than the measured band gap."}}, "run_times": {"this_property": ["HSE06 single point with band energies, 2 runs (14 atoms, 3×3×3 k-mesh): 15 s (bands at 1 k-point) and 21 s (bands at 4 k-points) on 16 vCPUs (Intel Xeon).", "HSE06+SOC single point with band energies (14 atoms, 3×3×3 k-mesh, bands at 1 k-point): 2.3 min on 16 vCPUs (Intel Xeon).", "Together these used 47 vCPU-minutes."]}}